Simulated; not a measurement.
{"formula": "KGaH4", "space_group": "Pnma", "property": "point defect", "of": {"defect": "interstitial Li"}, "method": {"name": "HSE06 supercell at one k-point, with the atoms held where r²SCAN left them after a search in PBEsol, and corrected for its size", "program": "VASP 6.6.1, with our DFT code for the band gap and the permittivities, and pydefect 0.10.1 for the correction"}, "notes": ["Charges from +1 to −1 were calculated, in a supercell of 96 atoms whose images lie 11.5 Å apart. There, at one mean-value k-point, away from Γ, VASP relaxed seven defect structures with PBEsol, and then, with r²SCAN, the best at each charge that the defect held. A relaxation stops, often at its first step in the second functional, once it is predicted to gain under 4 meV more in the first or 8 meV in the second, and that gain is counted. One that runs out of steps may have up to 50 meV left. The size correction (after Kumagai and Oba) uses a static permittivity of 6.0 to 8.2 by axis.", "Only its likeliest places were calculated, so a lower one may have been missed. Only the nearest neighbours are listed, so longer bonds may be left out.", "The remaining notes are on the crystal's structure and ground state.", "The gap in r²SCAN is typically 20 to 30% too narrow, by our tests."], "caution": "Some of these results are doubtful; see the notes after them.", "structure": {"cell": {"a": 8.944, "b": 5.511, "c": 7.213}, "sites": [["K", "4c", 0.1793, 0.25, 0.1651], ["Ga", "4c", 0.0668, 0.25, 0.6905], ["H", "4c", 0.1998, 0.25, 0.546], ["H", "4c", 0.4078, 0.25, 0.904], ["H", "8d", 0.0835, 0.0175, 0.8198]], "relaxed_in": "r²SCAN", "starting_structure": "a measured one, of the deuterated compound, from the Crystallography Open Database"}, "values": {"host_band_gap_eV": 6.24, "stable_charges": [1], "further_charges_may_be_stable": true, "transition_levels": []}, "ground_state": {"method": "r²SCAN", "program": "our DFT code", "energy_above_hull_meV_per_atom": 0, "magnetic_order": "none"}, "notes_on_the_results": {"notes": ["VASP then ran HSE06 on three of the defect's structures and on the perfect cell, with the atoms held. Those are the states that were stable in r²SCAN or might become so, and the hybrid hasn't tested any other charge. The valence-band top is the perfect cell's highest level, moved by r²SCAN's step from its k-point to the true top, and the gap of 6.2 eV is HSE06's by our DFT code.", "The study in r²SCAN has these doubts. A charge more negative than 0 would be unusual for this defect, and isn't counted. Whether a charge more negative than +1 is stable isn't known, since that turns on an energy that this method can't give. The hybrid ran only on its structures, so a level beside a charge of −1 isn't settled here either.", "As the Fermi level rises through the gap, the defect's charge seems to go from +1 to −1. (+1/−1) isn't settled, and came out 4.96 eV above the valence-band top and 1.28 eV below the conduction-band bottom. It takes more than one electron at once (negative U), and there the charge 0 lies 0.40 eV higher.", "Counting from the valence-band top, the study from r²SCAN's energies, in the same gap, has (+1/−1) at 4.91 eV. Not all of that study's levels are settled.", "At a charge of +1, it has 5 H at 1.83 to 2.04 Å. At a charge of −1, it has 3 H at 1.68 to 1.93 Å, and one H atom has moved 1.7 Å away from it.", "At a charge of −1 at least one starting structure didn't settle, or rearranged the whole cell, and is left out. At a charge of −1 the defect has more electrons than its kind usually holds. The extra electrons may be trapped on the host's atoms beside it, and no run shows whether they would be lower if trapped far away.", "HSE06 often makes so wide a gap too narrow, by a few tenths of an eV or, in the widest, by over 2 eV, so levels may lie further from one edge or both than is given, and one just inside the true gap may be missed.", "The remaining notes are on the crystal's structure and ground state.", "An estimate puts this formula's other structure higher. It rests on a stored DFT result in ABINIT's r²SCAN, shifted by a fit to the scale of our DFT code's r²SCAN. Only the shift depends on a structure that a learned potential relaxed."], "on_the_method": {"known_error": "This sort of defect wasn't checked systematically, but donors' levels deeper than 0.1 eV were 0.3 eV from measured ones on average, and anion vacancies' 0.5 eV."}}, "run_times": {"this_property": ["Our DFT code, r²SCAN single point (24 atoms, 36 k-points): 10 s on 4 vCPUs (AMD EPYC).", "Our DFT code, HSE06 single point with band energies (24 atoms, 16 k-points, bands at 5 k-points): 77 s on 16 vCPUs (AMD EPYC).", "Our DFT code, r²SCAN single point with band energies (24 atoms, 64 k-points, bands at 4 k-points): 13 s on 4 vCPUs (AMD EPYC).", "Our DFT code, r²SCAN DFPT Γ-point phonons, permittivity and Born charges with their ground state (24 atoms, 36 k-points, further k-points of its own for the field's response): 31 s on 16 vCPUs (AMD EPYC).", "pydefect, finite-size charge corrections, 9 runs: 2 to 3 s each on 4 vCPUs (AMD EPYC), summing to 25 s.", "Its runs, timed or not, include those on the perfect crystal, and the semilocal search for the defect's structures."]}}